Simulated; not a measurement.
{"formula": "NaNdTiO4", "space_group": "P4/nmm", "property": "point defect", "of": {"defect": "Nd on Ti's site"}, "method": {"name": "r²SCAN supercell at one k-point, searched from several starting structures in PBEsol, corrected for its size, and set against HSE06's band edges, with the 4f electrons of Nd held in the core, as many as Nd³⁺ has", "program": "VASP 6.6.1, with our DFT code for the band edges and the permittivity, and pydefect 0.10.1 for the correction", "known_error": "This sort of defect wasn't checked systematically, but donors' levels deeper than 0.1 eV were 0.4 eV from measured ones on average, and anion vacancies' 0.6 eV; any level at which the 4f shell of Nd gains or loses an electron is missing, and so is any charge that needs one; formation energies were 0.5 eV off for Schottky and Frenkel pairs, nearly all in halides, and a like calculation of neutral oxygen vacancies was 0.8 eV off."}, "notes": ["Charges from +3 to −1 were calculated, in a supercell of 112 atoms whose images lie 10.5 Å apart. There, at one mean-value k-point, away from Γ, VASP relaxed 20 defect structures with PBEsol, and then, with r²SCAN, the best at each charge that the defect held. A relaxation stops, often at its first step in the second functional, once it is predicted to gain under 4 meV more in the first or 8 meV in the second, and that gain is counted. One that runs out of steps may have up to 50 meV left. The size correction (after Kumagai and Oba) uses a static permittivity of 11 to 29 by axis.", "This Nd has no valence electron left to give once the defect's charge is −1, so at +1 the further holes are on the host's atoms. Only the nearest neighbours are listed, so longer bonds may be left out.", "The remaining notes are on the crystal's structure and ground state.", "Nd is calculated as trivalent, with its 4f electrons held in the core, so their moment and levels are left out. Its PAW file is pslibrary's, regenerated with an added f projector that was set by agreement with VASP.", "The gap in r²SCAN is usually too narrow, but the 4f levels that are left out, above all Pr's and Tb's, can really lie inside a wide gap, and make the real one narrower still."], "caution": "Some of these results are doubtful; see the notes after them.", "structure": {"origin_choice": 2, "cell": {"a": 3.722, "c": 13.024}, "sites": [["Na", "2c", 0.25, 0.25, 0.0825], ["Nd", "2c", 0.25, 0.25, 0.3912], ["Ti", "2c", 0.25, 0.25, 0.773], ["O", "2c", 0.25, 0.25, 0.5704], ["O", "2c", 0.25, 0.25, 0.9071], ["O", "4f", 0.75, 0.25, 0.2645]], "relaxed_in": "r²SCAN", "starting_structure": "a calculated one from the Materials Project"}, "values": {"stable_charges": null, "transition_levels": null, "formation_energy_with_fermi_level_at_valence_band_top_eV": null, "formation_energy_with_fermi_level_in_mid_gap_eV": null}, "ground_state": {"method": "r²SCAN", "program": "our DFT code", "energy_above_hull_meV_per_atom": 0, "magnetic_order_without_4f_moments": "none"}, "notes_on_the_results": {"notes": ["The perfect crystal gains by a distortion that a defect or a carrier set off in another calculation, so it is probably unstable at 0 K, and these numbers are for the undistorted form.", "The band edges are HSE06's, by our DFT code, 4.3 eV apart. Aligned by the mean electrostatic potential, HSE06's valence-band top lies 0.73 eV below r²SCAN's, and its conduction-band bottom 0.53 eV above r²SCAN's, whose gap is 3.03 eV with the supercell's settings. The 4f electrons of Nd are held in the core, so any band edge, level or trapping that they would bring is left out. Unless it is said below, a deep level stays put while those edges move, so its depth changes by that edge's shift.", "The defect's levels aren't settled, since at a charge of +1 a run didn't finish or didn't settle.", "The study goes on without counting those runs of the defect, so none of the numbers below is settled. As the Fermi level rises through the gap, the defect's charge goes from +2 to +1, then 0, then −1. (+2/+1) lies 0.79 eV above the valence-band top and 3.50 eV below the conduction-band bottom. (+1/0) lies 1.22 eV above the valence-band top and 3.07 eV below the conduction-band bottom. (0/−1) lies 1.55 eV above the valence-band top and 2.74 eV below the conduction-band bottom. A missing state could only deepen the acceptor level.", "At a charge of −1, it has 5 O at 2.10 to 2.33 Å, where Ti had 5 O at 1.75 to 1.92 Å, and lies 0.4 Å off the site, and 3 O atoms have moved 0.6 to 0.8 Å off their sites. At a charge of 0, with one unpaired electron and 71% of the atoms' spin on one O, it has 5 O at 2.17 to 2.32 Å, where Ti had 5 O at 1.75 to 1.92 Å, and lies 0.5 Å off the site, and 2 O atoms have moved 0.9 to 1.0 Å off their sites. At a charge of +1, it has 6 O at 2.21 to 2.48 Å, where Ti had 5 O at 1.75 to 1.92 Å, and lies 0.6 Å off the site, and 3 O atoms have moved 1.1 to 1.2 Å off their sites, and two O have formed a bond of 1.50 Å. At a charge of +2, with one unpaired electron and 77% of the atoms' spin on two O, it has 6 O at 2.21 to 2.50 Å, where Ti had 5 O at 1.75 to 1.92 Å, and lies 0.6 Å off the site, and 3 O atoms have moved 1.1 to 1.4 Å off their sites, and two O have formed a bond of 1.37 Å.", "Formation energy, not settled: 2.53 eV with the Fermi level in mid-gap (1.12 eV at the valence-band top and 0.39 eV at the conduction-band bottom), under the conditions of growth that favour the defect most, with chemical potentials, counted from the elements at 0 K, of −7.39 eV for Nd and −8.76 eV for Ti, in equilibrium with O₂ gas at 1000 K and 1 bar, solid Na₂TiO₃ from Alexandria and solid Nd₂O₃ from the Materials Project. Under the conditions that favour it least, it costs 2.51 eV more.", "At a charge of 0 the defect can capture an electron from the conduction-band bottom, which frees 2.74 eV. Its luminescence isn't settled, since its levels aren't, so these numbers are only for information. The atoms then move, by 2.6 amu^½ Å in mass-weighted distance, and give 0.79 eV to phonons, so the emission peaks at 1.95 eV. Of that relaxation, 0.31 eV is the correction for the cell's size, mostly for the ions' polarisation beyond it. The motion and its forces are only those within the cell. By the forces that set off that motion, the phonons' mean energy is 56 meV, and so the Huang–Rhys factor is 14. That makes the band 0.49 eV wide at half its height in the cold, and 0.55 eV at 300 K. The two states' parabolas cross 1.2 eV up, which is the classical barrier to capture without light. Any error in HSE06's gap passes into these energies.", "At a charge of +1 at least one starting structure didn't settle, or rearranged the whole cell, and is left out."]}, "run_times": {"this_property": ["Our DFT code, r²SCAN single point (14 atoms, 50 k-points): 7 s on 4 vCPUs (AMD EPYC).", "Our DFT code, HSE06 single point with band energies (14 atoms, 36 k-points, bands at 1 k-point): 48 s on 16 vCPUs (AMD EPYC).", "Our DFT code, r²SCAN single point with band energies (14 atoms, 128 k-points, bands at 4 k-points): 8 s on 4 vCPUs (AMD EPYC).", "Our DFT code, r²SCAN DFPT Γ-point phonons, permittivity and Born charges with their ground state (14 atoms, 50 k-points, 144-point k-mesh for the field's response in a reduced basis, 288-point k-mesh for the sum of the electric susceptibility): 3.0 min on 16 vCPUs (AMD EPYC).", "pydefect, finite-size charge corrections, 21 runs: 2 to 4 s each on 4 vCPUs (AMD EPYC), summing to 54 s.", "Its runs, timed or not, include those on the perfect crystal, and any on an element, but not those behind its hull of competing phases."]}}